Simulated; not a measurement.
{"formula": "GeSb2Te4", "space_group": "R3m", "property": "point defect", "of": {"defect": "Pm on Sb's site", "site": ["Sb", "3a", 0, 0, 0.5739]}, "method": {"name": "HSE06 supercell at one k-point, with the atoms held where r²SCAN+rVV10 left them after a search in PBEsol, and corrected for its size, with the 4f electrons of Pm held in the core, as many as Pm³⁺ has", "program": "VASP 6.6.1, with our DFT code for the band gap and the permittivities, and pydefect 0.10.1 for the correction", "known_error": "This sort of defect wasn't checked systematically, but donors' levels deeper than 0.1 eV were 0.3 eV from measured ones on average, and anion vacancies' 0.5 eV; any level at which the 4f shell of Pm gains or loses an electron is missing, and so is any charge that needs one."}, "notes": ["Charges from +2 to −2 were calculated, in a supercell of 49 atoms whose images lie 11.2 Å apart. There, at one mean-value k-point, away from Γ, VASP relaxed 17 defect structures with PBEsol, and then, with r²SCAN+rVV10, the best at each charge that the defect held. A relaxation stops, often at its first step in the second functional, once it is predicted to gain under 4 meV more in the first or 8 meV in the second, and that gain is counted. One that runs out of steps may have up to 50 meV left. The size correction (after Kumagai and Oba) uses a static permittivity of 34 to 156 by axis, from our DFT code's perturbation theory with r²SCAN. That functional gives this crystal a direct gap of only 0.25 eV, so the permittivity is a rough one, from a coarse k-mesh that avoids the points of high symmetry. Of two sites it is on the one that is lowest at a charge of 0, by 0.07 eV in PBEsol. Its other charges were started only there, and on another site its levels may differ.", "The 4f electrons of Pm are held in the core, so any band edge, level or trapping that they would bring is left out.", "An electron that might trap itself beside it wasn't sought. Only the nearest neighbours are listed, so longer bonds may be left out.", "The remaining notes are on the crystal's structure and ground state.", "Without spin–orbit coupling, a narrow gap in r²SCAN+rVV10 of a compound of Sb, Te, Hg or Tl can be too wide as well as too narrow.", "With spin–orbit coupling a gap in r²SCAN+rVV10 is usually too narrow, so it needn't be nearer the real one than the gap without."], "caution": "The crystal's structure or ground state is in some doubt; see the notes after the results.", "structure": {"cell": {"a": 4.243, "c": 41.948}, "sites": [["Ge", "3a", 0, 0, 0], ["Sb", "3a", 0, 0, 0.1452], ["Sb", "3a", 0, 0, 0.5739], ["Te", "3a", 0, 0, 0.2821], ["Te", "3a", 0, 0, 0.4379], ["Te", "3a", 0, 0, 0.7], ["Te", "3a", 0, 0, 0.8603]], "relaxed_in": "r²SCAN+rVV10", "starting_structure": "a calculated one from the Materials Project"}, "values": {"host_band_gap_eV": 0.4, "stable_charges": [0], "transition_levels": []}, "ground_state": {"method": "r²SCAN+rVV10", "program": "our DFT code", "energy_above_hull_meV_per_atom": 15, "magnetic_order": "none"}, "notes_on_the_results": {"notes": ["VASP then ran HSE06 on two of the defect's structures and on the perfect cell, with the atoms held. Those are the states that were stable in r²SCAN or might become so, and the hybrid hasn't tested any other charge. The valence-band top is the perfect cell's highest level, moved by r²SCAN's step from its k-point to the true top, and the gap of 0.4 eV is HSE06's by our DFT code. Spin–orbit coupling is left out, and may narrow that gap by up to a few tenths of an eV.", "The defect is neutral at every Fermi level, with no level found in the gap. No positive state was found to be stable in the gap. No negative state was found to be stable in the gap (though the crossing (0/−2) lies only 0.11 eV inside the conduction band).", "Counting from the valence-band top, the study from r²SCAN+rVV10's energies, in the same gap, has no level in the gap.", "At a charge of 0, it has 6 Te at 3.10 to 3.13 Å, where Sb had 6 Te at 3.00 to 3.14 Å.", "The remaining notes are on the crystal's structure and ground state.", "Another structure of this formula, one from Alexandria in space group R-3m, lies 7 meV per atom below the crystal."]}, "run_times": {"this_property": ["Our DFT code, r²SCAN single point, 2 runs (7 atoms): 5 s (49 k-points) and 8 s (196 k-points) on 4 vCPUs (AMD EPYC 9R45).", "Our DFT code, r²SCAN single point with band energies, 4 runs (7 atoms): from 6 s (121 k-points, bands at 3 k-points) to 14 s (121 k-points, bands at 88 k-points) on 4 vCPUs, summing to 39 s.", "Our DFT code, HSE06 single point with band energies, 2 runs (7 atoms, 100 k-points, bands at 3 k-points): 74 to 80 s each on 16 vCPUs (AMD EPYC).", "Our DFT code, r²SCAN DFPT permittivity and Born charges with their ground state (7 atoms, 49 k-points): 4.8 min on 4 vCPUs (Intel Xeon 6975P-C).", "Our DFT code, r²SCAN DFPT Γ-point phonons with their ground state (7 atoms, 49 k-points): 14 min on 4 vCPUs (AMD EPYC 9R45).", "pydefect, finite-size charge corrections, 15 runs: 2 to 3 s each on 4 vCPUs, summing to 32 s.", "Its runs, timed or not, include those on the perfect crystal, and the semilocal search for the defect's structures."]}}